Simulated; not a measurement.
{"formula": "AgScSe2", "space_group": "P-3m1", "property": "shifts of the vibrations at Γ with pressure", "method": {"name": "harmonic modes at Γ, from force constants by perturbation theory in r²SCAN, in cells with 2% less and more volume, with the shape and atoms relaxed", "program": "The DFT code, with our own scripts for the modes and their slopes", "known_error": "In our tests on 14 insulators without moments, half of 62 measured slopes, all under 10 cm⁻¹ per GPa, were met within 0.4, and nine in ten within 1.1."}, "notes": ["A Grüneisen parameter is −d ln ν/d ln V, and a slope is that times the frequency over the bulk modulus, both at zero pressure and 0 K.", "In our tests, two codes' Grüneisen parameters differed by up to 0.15 for lines above 170 cm⁻¹, and mostly by up to 0.4 for those from 90 to 150, and none under 90 was compared. For a line near 90 cm⁻¹ that pressure softens fast, they were −5.9 and −4.4.", "Polar modes are taken at their transverse frequencies.", "The remaining notes are on the crystal's structure and ground state.", "r²SCAN puts Cu's and Ag's filled d levels too high, so such a compound's gap is typically 0.6 to 1.1 eV too narrow, and can close."], "values": {"highest_mode_slope_cm-1_per_GPa": 3.9, "highest_mode_gruneisen_parameter": 1.0, "least_gruneisen_parameter_of_modes_from_50_cm-1": 1.0, "modes": [{"frequency_cm-1": 50, "symmetry": "Eu", "allowed_in": "infrared", "gruneisen_parameter": 7.0, "slope_cm-1_per_GPa": 5.2, "kinetic_energy_and_motion": "Ag 65%, Se 24%; stretches Ag–Se"}, {"frequency_cm-1": 99, "symmetry": "A2u", "allowed_in": "infrared", "gruneisen_parameter": 3.7, "slope_cm-1_per_GPa": 5.3, "kinetic_energy_and_motion": "Ag 64%, Se 33%; stretches Ag–Se"}, {"frequency_cm-1": 130, "symmetry": "Eg", "allowed_in": "Raman", "gruneisen_parameter": 1.5, "slope_cm-1_per_GPa": 2.9, "kinetic_energy_and_motion": "Se 100%"}, {"frequency_cm-1": 175, "symmetry": "Eu", "allowed_in": "infrared", "gruneisen_parameter": 1.9, "slope_cm-1_per_GPa": 4.8, "kinetic_energy_and_motion": "Sc 75%, Se 25%; stretches Sc–Se"}, {"frequency_cm-1": 177, "symmetry": "A1g", "allowed_in": "Raman", "gruneisen_parameter": 1.26, "slope_cm-1_per_GPa": 3.3, "kinetic_energy_and_motion": "Se 100%"}, {"frequency_cm-1": 266, "symmetry": "A2u", "allowed_in": "infrared", "gruneisen_parameter": 1.0, "slope_cm-1_per_GPa": 3.9, "kinetic_energy_and_motion": "Sc 83%, Se 16%; stretches Sc–Se"}], "bulk_modulus_GPa": 68, "percent_change_of_axes_for_1_percent_of_volume": {"a": 0.32, "c": 0.36}}, "structure": {"cell": {"a": 3.896, "c": 6.627}, "sites": [["Ag", "1a", 0, 0, 0], ["Sc", "1b", 0, 0, 0.5], ["Se", "2d", "1/3", "2/3", 0.2683]], "relaxed_in": "r²SCAN", "starting_structure": "a calculated one from the Materials Project"}, "ground_state": {"method": "r²SCAN", "program": "dft", "energy_above_hull_meV_per_atom": 0, "magnetic_order": "none"}, "notes_on_the_results": {"notes": ["A separate calculation of its harmonic spectrum, by frozen waves, found no imaginary mode at its own wavevectors."]}, "run_times": {"this_property": ["r²SCAN relaxation in a fixed cell, 5 runs (4 atoms, 450 k-points): from 7 s (1 step) to 14 s (3 steps) on 4 vCPUs (AMD EPYC), summing to 52 s.", "r²SCAN DFPT Γ-point phonons with their ground state, 3 runs (4 atoms, 196 k-points): 19 to 22 s each on 4 vCPUs (AMD EPYC), summing to 61 s.", "Together these used 7.5 vCPU-minutes."]}}